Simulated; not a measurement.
{"formula": "CsYIn2I6", "space_group": "R3", "property": "electric field gradients and quadrupole couplings", "method": {"name": "r²SCAN+rVV10", "program": "dft", "known_error": "In our tests on 74 crystals, 83 quadrupole couplings of various elements lay typically 10% from the measured ones, and within 25% four times in five, though small ones can be far off."}, "notes": ["The gradients are for atoms at rest. Vzz is the tensor's principal value of largest size. A coupling is the size of eQVzz/h, for the isotope's tabulated quadrupole moment Q (Stone, IAEA, INDC(NDS)-0833, 2021). A site's number counts its element's sites in the structure's order.", "Spin–orbit coupling is left out, which can move the gradients at and beside In and I. In our tests it moved some heavy elements' by next to nothing, and Bi's in Bi₂Se₃ by over half.", "The remaining notes are on the crystal's structure and ground state.", "The gap of a halide in r²SCAN+rVV10 is typically 25 to 35% too narrow, by our tests."], "caution": "Some of these results are doubtful; see the notes after them.", "values": {"sites": {"Cs": {"Vzz_1e21_V_per_m2": 2.48, "asymmetry": 0.0, "isotope": "133Cs", "quadrupole_coupling_size_MHz": 0.206, "highest_NQR_line_MHz": 0.044}, "Y": {"Vzz_1e21_V_per_m2": -0.69, "asymmetry": 0.0}, "In1": {"Vzz_1e21_V_per_m2": -0.28, "asymmetry": 0.0, "isotope": "115In", "quadrupole_coupling_size_MHz": 5.15, "highest_NQR_line_MHz": 0.858}, "In2": {"Vzz_1e21_V_per_m2": 0.28, "asymmetry": 0.0, "isotope": "115In", "quadrupole_coupling_size_MHz": 5.31, "highest_NQR_line_MHz": 0.884}, "I1": {"Vzz_1e21_V_per_m2": 14.0, "asymmetry": 0.91, "Vzz_axis": "towards a neighbouring Y", "isotope": "127I", "quadrupole_coupling_size_MHz": 232, "highest_NQR_line_MHz": 62.4}, "I2": {"Vzz_1e21_V_per_m2": -14.0, "asymmetry": 0.49, "Vzz_axis": "at 89° to its shortest bond (to Y)", "isotope": "127I", "quadrupole_coupling_size_MHz": 233, "highest_NQR_line_MHz": 67.0}}}, "structure": {"cell": {"a": 8.528, "c": 22.597}, "sites": [["Cs", "3a", 0, 0, 0], ["Y", "3a", 0, 0, 0.4816], ["In", "3a", 0, 0, 0.2902], ["In", "3a", 0, 0, 0.8127], ["I", "9b", 0.0023, 0.2928, 0.5569], ["I", "9b", 0.025, 0.608, 0.0649]], "relaxed_in": "r²SCAN+rVV10", "starting_structure": "a calculated one from the Alexandria database"}, "ground_state": {"method": "r²SCAN+rVV10", "program": "dft", "energy_above_hull_meV_per_atom": 72, "magnetic_order": "none"}, "notes_on_the_results": {"notes": ["By Löwdin's projections, I1's p orbital along the axis of Vzz holds 1.70 electrons, and the two across it 1.81 each on average; I2's p orbital along the axis of Vzz holds 1.84 electrons, and the two across it 1.73 each on average. These counts move charge from anions to cations, so they compare only between sites with like neighbours, and to about 0.03 electron. In our tests an imbalance of under 0.2 electron followed the gradient poorly.", "Where the asymmetry is near 1, Vzz's sign and axis say little."]}, "run_times": {"this_property": ["r²SCAN+rVV10 single point with electric field gradients (10 atoms, 98 k-points): 93 s on 4 vCPUs (Intel Xeon).", "r²SCAN+rVV10 single point (10 atoms, 98 k-points): 80 s on 4 vCPUs (Intel Xeon).", "Together these used 12 vCPU-minutes."]}}